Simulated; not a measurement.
{"formula": "Fr2NaAmF6", "space_group": "Fm-3m", "property": "band gap", "method": {"name": "HSE06, without phonons or spin–orbit coupling", "program": "our DFT code", "known_error": "We have no test on such magnets, and in our tests on four magnetic dioxides of actinides HSE06 missed the measured gap by 0.3 eV on average."}, "notes": ["The least direct gap is taken within one spin.", "With americium this gap may depend on the code: in our one test, of its diiodide, VASP's was 0.4 eV narrower than our DFT code's.", "Spin–orbit coupling, which is left out, splits a partly filled f shell, and may change this gap markedly.", "The remaining notes are on the crystal's structure and ground state.", "Nearly all the compounds of Am and Fr from which the hull is built are copies of like elements' compounds, so a missing competing phase is likelier than usual.", "A partly filled 5f shell has several states in r²SCAN, and a calculation can end in one that is up to 0.1 eV per atom above the lowest, with another gap and another ranking of the magnetic orders. In our tests against measurement, r²SCAN bound trivalent americium too weakly, by about 0.8 eV for each Am atom, and tetravalent by 0.4. So it can make americium divalent where it really isn't.", "The ground state's moments on americium are the spins alone, without the orbital moments that spin–orbit coupling brings. In trivalent americium, the usual kind, the orbital moment cancels the spin, so americium may really have no moment.", "r²SCAN puts the filled 5f levels of americium too high and the empty ones too low, so the real gap may be much wider than r²SCAN's, as it was by 1.5 to 2 eV in our tests of three dioxides.", "r²SCAN can choose the wrong magnetic order, or give one to a crystal that really has none."], "caution": "The crystal's structure or ground state is in some doubt; see the notes after the results.", "values": {"band_gap_eV": 3.64, "gap_type": "indirect, but nearly direct", "valence_top_at": "Γ", "conduction_bottom_at": "L", "least_direct_gap_eV": 3.65, "least_direct_gap_at": "L", "band_gap_with_spin_orbit_eV": null}, "structure": {"cell": {"a": 9.269}, "sites": [["Fr", "8c", 0.25, 0.25, 0.25], ["Na", "4a", 0, 0, 0], ["Am", "4b", 0.5, 0.5, 0.5], ["F", "24e", 0.2536, 0, 0]], "relaxed_in": "r²SCAN", "starting_structure": "a guess, made by putting other elements into another crystal's structure, with its cell estimated from like compounds, by learned potentials and a fit to DFT's volumes"}, "ground_state": {"method": "r²SCAN", "program": "our DFT code", "energy_above_hull_meV_per_atom": 5, "band_gap_eV": 0.84, "band_gap_with_spin_orbit_eV": 0.63, "magnetic_order": "ferromagnetic", "kind_of_order_is_decided_in_this_method": false}, "notes_on_the_results": {"notes": ["Both edges belong to the majority spin.", "HSE06 with spin–orbit coupling isn't set up here for magnets. The change that the coupling makes in r²SCAN would leave a gap of 3.43 eV, but what it does to this partly filled shell there needn't hold in HSE06.", "The remaining notes are on the crystal's structure and ground state.", "The magnetic order is undecided, since the lowest states are too close to rank with confidence.", "A distortion to a lower symmetry strains the crystal by up to 0.9% and shifts atoms by up to 0.04 Å, which is averaged out in the structure that is given."]}, "run_times": {"this_property": ["Our DFT code, HSE06 single point with band energies, 2 runs (10 atoms, 50 k-points, bands at 2 k-points, spin-polarised): 1.8 to 5.6 min each on 16 vCPUs.", "Our DFT code, PBEsol+U single point, 2 runs (10 atoms, 16 k-points, spin-polarised): 10 to 15 s each on 4 vCPUs (Intel Xeon).", "Our DFT code, PBEsol+U search for the lowest filling of the orbitals (10 atoms, 16 k-points, spin-polarised, light settings): 38 s on 4 vCPUs (Intel Xeon).", "Together these used 2.0 vCPU-hours."]}}